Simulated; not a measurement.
{"formula": "RhIrGe2", "space_group": "Pmn2_1", "property": "Mössbauer parameters", "of": {"nucleus": "193Ir"}, "method": {"name": "r²SCAN", "program": "dft", "known_error": "These runs use's own PAW data, which differ from the ground state's."}, "notes": ["Spin–orbit coupling is left out, which can move the gradients at and beside Ir. In our tests it moved some heavy elements' by next to nothing, and Bi's in Bi₂Se₃ by over half."], "structure": {"cell": {"a": 3.466, "b": 5.615, "c": 6.323}, "sites": [["Rh", "2a", 0, 0.2469, 0], ["Ir", "2a", 0, 0.7461, 0.0862], ["Ge", "2a", 0, 0.0566, 0.366], ["Ge", "2a", 0, 0.5561, 0.7201]], "relaxed_in": "r²SCAN", "starting_structure": "a calculated one from the Open Quantum Materials Database"}, "values": {"sites": {"Ir": {"isomer_shift_mm_per_s": -0.57, "quadrupole_splitting_mm_per_s": 3.31, "Vzz_1e21_V_per_m2": 20.8, "asymmetry": 0.43, "Vzz_axis": "along a"}}}, "ground_state": {"method": "r²SCAN", "program": "dft", "energy_above_hull_meV_per_atom": 0, "magnetic_order": "none"}, "notes_on_the_results": {"notes": ["The parameters are for atoms at rest. Velocities are for the γ ray of 73 keV. The splitting has the sign of eQVzz, for the ground level's tabulated quadrupole moment Q of +751 mb (Stone, IAEA, INDC(NDS)-0833, 2021).", "By Löwdin's projections in the DFT code, Ir's d orbitals hold 8.10 electrons, and dxy + dx²−y² − (dxz + dyz)/2 − dz² is −0.08, with z along the axis of Vzz. These counts move charge from anions to cations, so they compare only between sites with like neighbours, and to about 0.03 electron. A positive imbalance makes Vzz more positive, but uneven p orbitals, which aren't counted, often outweigh it.", "The isomer shift is against Ir metal, from the density at the nucleus by a straight line that is fitted to the measured shifts of 7 sites. So few sites make the known error itself unsure, and five of them are complex ions, which we calculated in salts of our own choice."]}, "run_times": {"this_property": ["r²SCAN single point with electric field gradients (8 atoms, 3,240 k-points): 5.4 min on 4 vCPUs (Intel Xeon).", "r²SCAN single point with electric field gradients on a coarser k-mesh as a check (8 atoms, 1,456 k-points): 53 s on 4 vCPUs (Intel Xeon).", "r²SCAN single point (8 atoms, 672 k-points): 54 s on 4 vCPUs (AMD EPYC).", "Together these used 29 vCPU-minutes."]}}